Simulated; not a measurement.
{"formula": "RhCuSn4", "space_group": "I4_1/amd", "property": "optical response and colour of a metal", "method": {"name": "r²SCAN", "program": "dft", "known_error": "In our tests on 21 metals, its reflectance near 633 nm missed the measured one by 4 percentage points in the median, but by 19 to 28 in copper, TiN and AuAl₂, and in an earlier test by 38 in VN."}, "notes": ["The spectrum is that of independent particles, without local fields or spin–orbit coupling. The free electrons' damping isn't calculated, but taken as 0.1 eV. The transitions between bands are smeared by 0.1 eV, and their lifetimes, which would smooth peaks and dips, are left out.", "A reflectance is a flat surface's at normal incidence, and the colour is that of its mirror reflection in daylight. They and ε are means over polarisations. The film is free-standing and has that mean ε, and the sunlight is AM1.5G. The sphere is far smaller than the wavelength, and a value for a range is a mean over photon energy.", "The lowest plasmon is taken as the first energy at which ε₁ rises through zero with an ε₂ under 2, or under 5 if that zero is sharp. The strongest peak of energy loss can lie far higher. Over 8 eV ε₁ often grazes zero, so the plasmon can be many eV wide, and another zero could have counted. Its energy hasn't been tested against measurement.", "The remaining notes are on the crystal's structure and ground state.", "r²SCAN puts grey tin, the reference for Sn, about 0.1 eV per atom too far below white tin, the metal (against the real difference in Mehl et al., arXiv:2010.07168). So a metal's formation energy can be about 0.1 eV too high for each Sn atom, as our fit to measured intermetallics also finds, with a wide scatter. That changes its energy above the hull only where elemental Sn is a competing phase."], "structure": {"origin_choice": 2, "cell": {"a": 6.358, "c": 12.782}, "sites": [["Rh", "4a", 0, 0.75, 0.125], ["Cu", "4b", 0, 0.25, 0.375], ["Sn", "16f", 0.2511, 0, 0]], "relaxed_in": "r²SCAN", "starting_structure": "a calculated one from the Alexandria database"}, "values": {"unscreened_plasma_energy_of_free_electrons_eV": 5.15, "polarisation_of_plasmon_and_onset": "none, as they are those of the mean ε", "lowest_plasmon_eV": 14.5, "interband_onset_eV": null, "reflectance_percent": {"450 nm": 61, "550 nm": 66, "633 nm": 67, "650 nm": 67}, "permittivity_at_633_nm": {"ε1": -9.9, "ε2": 34}, "interband_ε2": {"0.5 eV": 66, "0.75 eV": 41, "1 eV": 36, "1.25 eV": 31, "1.5 eV": 33, "2 eV": 32, "3 eV": 13, "5 eV": 8.3}, "plasmonic_quality_−ε1/ε2_at_633_nm": 0.29, "colour_CIELAB": {"L*": 85, "a*": -1, "b*": 5, "C*": 5}, "sunlight_absorbed_by_an_opaque_piece_percent": 34, "daylight_through_a_10_nm_film_percent": 16, "width_of_hyperbolic_range_eV": 0.0, "absorption_of_a_small_sphere_in_water_um2_per_um3": {"400 to 700 nm": 13, "700 to 1350 nm": 4.1}, "mean_interband_ε2_from_800_to_2500_nm": 39}, "ground_state": {"method": "r²SCAN", "program": "dft", "energy_above_hull_meV_per_atom": 33, "magnetic_order": "none"}, "notes_on_the_results": {"notes": ["The free electrons' plasma energy is 5.15 eV (5.2 across c and 5.1 along c). The mean ε₁ first rises through zero at 1.35 eV, but with an ε₂ of 31 that is too damped to count as a plasmon. The lowest zero that is sharp, or has little loss, is the plasmon at 14.50 eV.", "The mean ε₂ of the transitions between bands is already over 1 at 0.3 eV, the lowest energy that is looked at, so no onset is given. A clear window, in which it stays under 1 just above the plasmon, is looked for only where the plasmon lies under 5 eV.", "The absorption of a small sphere of it in water has no strong, clear peak between 0.5 and 5 eV, but rises to 64 μm² per μm³ by 5 eV. The sphere's plasmon needs ε₁ near −3.5 and a small ε₂.", "From 1.31 eV to 1.42 eV, ε₁ is negative for one polarisation and positive for another, and that is the widest of several such stretches. But to count as hyperbolic it has to be larger in size than ε₂ in both, and no such range is 0.05 eV wide. Within that stretch it comes nearest at 1.38 eV, where ε is 2.2 + 34i across c and −2.0 + 28i along c.", "The remaining notes are on the crystal's structure and ground state.", "The crystal's relaxation began in space group Imma with 12 atoms in the primitive cell, and ended within 0.03 Å of the higher symmetry of space group I4_1/amd."]}, "run_times": {"this_property": ["r²SCAN single point with independent-particle optics (12 atoms, 245 k-points, 178 bands, k·p interpolation between the k-points): 2.6 min on 4 vCPUs (AMD EPYC)."]}}